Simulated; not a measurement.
{"formula": "RbBe2InCl6", "space_group": "C2/c", "property": "Bader charges", "method": {"name": "r²SCAN+rVV10, with Bader's analysis of the density", "program": "our DFT code", "known_error": "In our tests on over 100 crystals, our DFT code's and VASP's mean charges of an element differed by 0.01 e in the median, and by about 0.3 e at most, in perchlorates, where our DFT code's match a calculation with all the electrons."}, "notes": ["A Bader charge is not an oxidation state: in a salt it's usually smaller, and in an alloy it also counts how the atoms share the space.", "Our own script averages the atoms' charges, and gives any maximum of the density on a bond between two like atoms of a non-metal or metalloid to those atoms.", "The remaining notes are on the crystal's structure and ground state.", "The gap of a halide in r²SCAN+rVV10 is typically 25 to 35% too narrow, by our tests."], "caution": "The crystal's structure or ground state is in some doubt; see the notes after the results.", "values": {"mean_charges_e": {"Rb": 0.87, "Be": 1.72, "In": 0.84, "Cl": -0.86}, "mean_basin_volumes_Å3": {"Rb": 27.8, "Be": 2.1, "In": 32.5, "Cl": 35.0}}, "structure": {"cell": {"a": 13.261, "b": 10.615, "c": 8.64, "beta": 114.28}, "sites": [["Rb", "4e", 0, 0.1484, 0.25], ["Be", "8f", 0.2413, 0.0941, 0.6598], ["In", "4e", 0, 0.6472, 0.25], ["Cl", "8f", 0.1091, 0.4154, 0.1666], ["Cl", "8f", 0.1697, 0.2559, 0.6147], ["Cl", "8f", 0.1665, 0.0508, 0.0298]], "relaxed_in": "r²SCAN+rVV10", "starting_structure": "a calculated one from the Alexandria database"}, "ground_state": {"method": "r²SCAN+rVV10", "program": "our DFT code", "energy_above_hull_meV_per_atom": 73, "magnetic_order": "none"}, "notes_on_the_results": {"notes": ["The remaining notes are on the crystal's structure and ground state.", "The crystal's relaxation moved far from the starting structure."]}, "run_times": {"this_property": ["Our DFT code, r²SCAN+rVV10 single point with Bader charges (20 atoms, 72 k-points): 15 s on 16 vCPUs (Intel Xeon)."]}}